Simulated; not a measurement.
{"formula": "Y4Ag", "space_group": "I4/mmm", "property": "magnetic ground state among collinear orders", "method": {"name": "r²SCAN", "program": "dft", "known_error": "On metals with no moment on V to Ni or in an f shell in our tests, it told rightly whether a magnet has a net moment or is an antiferromagnet in 4 of 7, gave moments to 7 of 18 that have no magnetic order, and made weak magnets' moments several times too large. Its competing phases and elements may have used any of our builds. Put on one zero, their energies agreed within 0.13 meV per atom in nine of ten, but about one magnetic run in fifty ended in another state."}, "notes": ["The moments are spins alone, and a site's is that within a sphere whose radius is about 0.4 of its atom's shortest bond.", "A label such as Y2 counts that element's sites, in the structure's order."], "caution": "Some of these results are doubtful; see the notes after them.", "structure": {"cell": {"a": 3.618, "c": 22.68}, "sites": [["Y", "4e", 0, 0, 0.194], ["Y", "4e", 0, 0, 0.4195], ["Ag", "2a", 0, 0, 0]], "relaxed_in": "r²SCAN", "starting_structure": "a calculated one from the Alexandria database"}, "values": {"magnetic_order": "antiferromagnetic", "kind_of_order_is_decided_in_this_method": true, "net_moment_μB_per_formula_unit": 0.0, "site_moments_μB": {"Y2": [0.14, -0.14]}, "list_of_orders": [{"order": "spins opposed in half of the Y2–Y2 pairs at 3.62 Å and all at 3.65 Å", "energy_meV_per_magnetic_atom": -23}, {"order": "parallel spins", "energy_meV_per_magnetic_atom": 0}, {"order": "spins opposed in half of the Y1–Y1 pairs at 3.61 Å, none of the Y2–Y2 pairs at 3.62 Å and none at 3.65 Å (0.3 μB on Y)", "energy_meV_per_magnetic_atom": 7.7}]}, "ground_state": {"method": "r²SCAN", "program": "dft", "energy_above_hull_meV_per_atom": 42}, "notes_on_the_results": {"notes": ["By their coarse meshes of k-points, the list's energies can be several meV off.", "Spins are opposed in half of the Y2–Y2 pairs at 3.62 Å and in none at 3.65 Å. The spins form alternating (101) layers, 3.6 Å apart. DFT often gives a metal weak moments that the real one lacks, so this one's may not be real.", "This is the lowest state found from 15 collinear starts. The list's distances and energies, per magnetic atom, are from rougher runs with fewer k-points, on one structure close to the final one. The order that ends lowest has half of Y2–Y2 at 3.62 Å and none at 3.65 Å opposed. With the two compared states relaxed and with the full k-points, this state lies 9.0 meV per magnetic atom below parallel spins. The order that is lowest in the list ends 6.5 meV per magnetic atom above this one. The list leaves out further states, from +11.5 up. The atoms that count as magnetic here are half of the Y."]}}